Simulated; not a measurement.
{"formula": "Ru2Si3", "space_group": "Pbcn", "property": "core-level binding energy in X-ray photoemission", "of": {"line": "Ru 3d5/2"}, "method": {"name": "HSE06 without the valence electrons' spin–orbit coupling, with a core electron taken out of one atom in a supercell of 80 atoms, and the valence electrons relaxed (ΔSCF)", "program": "dft", "known_error": "In our tests without moments, this calculation in HSE06 put 15 measured lines of elements past Ti too low by 0.4 to 2.8 eV, so only differences between one element's crystals should be set against measurements."}, "notes": ["The hole leaves the supercell charged. The DFT code adds 0.11 eV for its periodic images, with the electrons' permittivity of 18.0 to 20.0 that it gives in r²SCAN.", "Counted from the valence band's top, an energy tells as much of that top as of the atom's charge, and a spectrum that is counted from the Fermi level would lie higher.", "The sites of Ru are numbered as the structure lists them, and a value without a site is the mean over its atoms.", "The energies are the calculation's own, with no measured line to set their scale. In the supercell, the DFT code's search for a lower state of the electrons was off. Satellites, vibrations and surfaces are left out.", "The remaining notes are on the crystal's structure and ground state.", "In an intermetallic compound, boride, carbide or silicide of a transition metal, the gap in r²SCAN can be too wide as well as too narrow."], "caution": "The crystal's structure or ground state is in some doubt; see the notes after the results.", "values": {"binding_energy_from_the_valence_band_top_eV": 278.26, "binding_energy_from_the_valence_band_top_by_site_eV": {"Ru1": 278.22, "Ru2": 278.07, "Ru3": 278.37}, "counted_from": "the valence band's top"}, "structure": {"cell": {"a": 11.084, "b": 8.946, "c": 5.536}, "sites": [["Ru", "4c", 0, 0.0399, 0.25], ["Ru", "4c", 0, 0.5761, 0.25], ["Ru", "8d", 0.2456, 0.1877, 0.2372], ["Si", "8d", 0.0739, 0.2062, 0.9428], ["Si", "8d", 0.1328, 0.3972, 0.3964], ["Si", "8d", 0.1792, 0.0631, 0.5869]], "relaxed_in": "r²SCAN", "starting_structure": "a calculated one from the Materials Project"}, "ground_state": {"method": "r²SCAN", "program": "dft", "energy_above_hull_meV_per_atom": 0, "magnetic_order": "none"}, "notes_on_the_results": {"notes": ["The same calculation in plain r²SCAN gives a mean of 280.31 eV. Part of that difference is the core's own, and alike in all of the element's crystals.", "The remaining notes are on the crystal's structure and ground state.", "Learned potentials relaxed some other structures of this formula and put them higher, and DFT didn't calculate them, so one may still be lower."]}, "run_times": {"this_property": ["HSE06 single point (40 atoms, 16 k-points): 61 s on 16 vCPUs (AMD EPYC).", "r²SCAN DFPT permittivity and Born charges with their ground state (40 atoms, 60 k-points, 160-point k-mesh for the density and further k-points of its own for the field's response): 4.5 min on 16 vCPUs (AMD EPYC).", "pydefect, image-charge correction: 1 s on 4 vCPUs (AMD EPYC).", "HSE06 ΔSCF core-level binding energy from a ground state and a spin-polarised core-hole run, 3 runs (80 atoms, 8 k-points): 39 to 76 min each on 32 vCPUs (AMD EPYC), summing to 2.7 h.", "r²SCAN single point (40 atoms, 16 k-points): 17 s on 4 vCPUs (AMD EPYC).", "r²SCAN ΔSCF core-level binding energy from a ground state and a spin-polarised core-hole run, 3 runs (80 atoms, 8 k-points): 86 s to 2.5 min each on 16 vCPUs (AMD EPYC), summing to 5.5 min.", "Together these used 88 vCPU-hours."]}}